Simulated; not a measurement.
{"formula": "Ti4Fe3Pt", "space_group": "P4/mmm", "property": "plasma frequency and Fermi velocity", "method": {"name": "r²SCAN", "program": "The DFT code and BoltzTraP2 26.3.1", "known_error": "In our tests on 28 metals, its plasma frequencies missed the measured ones by 13% in the median and were mostly too high, most of all in the magnets Fe and FeSn, at 1.7 and 2.6 times the measured."}, "notes": ["BoltzTraP2 interpolated the bands from 180 irreducible k-points. The sums over the Fermi surface are at 300 K, without spin–orbit coupling. The plasma frequency is Drude's, unscreened. All electrons are taken to have one mean free path λ, which isn't calculated. Correlations that make electrons heavier are left out.", "These are the figures of the magnetic order that is given, and can change much with that order.", "The remaining notes are on the crystal's structure and ground state.", "r²SCAN puts the magnetic metals Cr, Fe and Co too low in energy beside many of their compounds, so one that has been made can seem unstable, most of all where that element is among its competing phases.", "r²SCAN can give a metal moments that are too large, or that the real one lacks, and can choose the wrong order."], "values": {"plasma_frequency_eV": 4.4, "rms_fermi_velocity_1e5_m_per_s": 4.39, "resistivity_times_mean_free_path_1e-16_ohm_m2": 12.1, "lowest_plasma_frequency_eV": 4.34, "highest_plasma_frequency_eV": 4.52, "resistivity_times_mean_free_path_along_best_axis_1e-16_ohm_m2": 11.3, "resistivity_times_mean_free_path_along_worst_axis_1e-16_ohm_m2": 12.5, "spin_polarisation_of_current_percent": 71}, "structure": {"cell": {"a": 4.292, "c": 6.107}, "sites": [["Ti", "4i", 0, 0.5, 0.2392], ["Fe", "1a", 0, 0, 0], ["Fe", "1b", 0, 0, 0.5], ["Fe", "1c", 0.5, 0.5, 0], ["Pt", "1d", 0.5, 0.5, 0.5]], "relaxed_in": "r²SCAN", "starting_structure": "a calculated one from the Alexandria database"}, "ground_state": {"method": "r²SCAN", "program": "dft", "energy_above_hull_meV_per_atom": 21, "magnetic_order": "ferrimagnetic"}, "notes_on_the_results": {"notes": ["The plasma frequency is 4.34 eV in the ab plane and 4.52 along c, with a root mean square of 4.40.", "The resistivity times λ is 12.5 × 10⁻¹⁶ Ω m² in the ab plane and 11.3 along c, with a harmonic mean of 12.1.", "The mean plasma frequency is 4.07 eV for the majority spin and 1.67 eV for the minority spin, which add in squares. In these sums the two spins have 0.33 and 0.21 states per eV and atom, with root-mean-square velocities of 5.20 and 2.66 × 10⁵ m/s. With one relaxation time, the current's spin polarisation is 71%, in favour of the majority spin."]}, "run_times": {"this_property": ["r²SCAN single point with band energies, 3 runs (8 atoms, 768 k-points, spin-polarised): from 9 s (bands at 180 k-points) to 20 s (bands at 75 k-points) on 16 vCPUs (AMD EPYC), summing to 43 s.", "BoltzTraP2, band interpolation and Boltzmann transport, 2 runs (8 atoms, 16 bands): 13 s (180 irreducible k-points) and 14 s (75 irreducible k-points) on 4 vCPUs (AMD EPYC).", "Together these used 13 vCPU-minutes."]}}